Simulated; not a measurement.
{"formula": "CrSb2", "space_group": "P-1", "property": "Mössbauer parameters", "of": {"nucleus": "121Sb"}, "method": {"name": "r²SCAN", "program": "dft", "known_error": "In our tests its isomer shifts missed 16 measured ones by 0.5 mm/s on average, and its quadrupole couplings missed 83 measured ones of various elements, three of them Sb's, by 10% in the median."}, "notes": ["The parameters are for atoms at rest. Velocities are for the γ ray of 37.13 keV. The coupling is eQVzz, for the ground level's tabulated quadrupole moment Q of −543 mb (Stone, IAEA, INDC(NDS)-0833, 2021). A site's number counts its element's sites in the structure's order.", "The hyperfine field rests on the calculated magnetic order, leaves out its orbital and dipolar parts, and isn't given as a value. At Sb in Pd₂MnSb it was 15% too large (Phys. Rev. C 13, OSTI 7362589).", "The isomer shift is against InSb, from the density at the nucleus by a straight line that is fitted to the measured shifts of 16 sites. In our tests that line put InSb itself at +0.47 mm/s, and not at zero. How well it ranks similar crystals hasn't been tested.", "Spin–orbit coupling is left out, which can move the gradients at and beside Sb. In our tests it moved some heavy elements' by next to nothing, and Bi's in Bi₂Se₃ by over half.", "The gradients are those of the magnetic state, whose order, uneven filling of the orbitals or slight distortion can give a site a gradient or an asymmetry that the structure's symmetry forbids.", "Where the asymmetry is near 1, the signs and Vzz's axis say little.", "The remaining notes are on the crystal's structure and ground state.", "r²SCAN puts the magnetic metals Cr, Fe and Co too low in energy beside many of their compounds, so one that has been made can seem unstable, most of all where that element is among its competing phases.", "r²SCAN can give a metal moments that are too large, or that the real one lacks, and can choose the wrong order.", "r²SCAN's large moments on Cr made several metals' volumes over 5% too large in our tests."], "caution": "The crystal's structure or ground state is in some doubt; see the notes after the results.", "structure": {"cell": {"a": 4.858, "b": 4.933, "c": 7.232, "alpha": 100.74, "beta": 109.12, "gamma": 103.45}, "sites": [["Cr", "2i", 0.2019, 0.4607, 0.2428], ["Sb", "2i", 0.1671, 0.3092, 0.5972], ["Sb", "2i", 0.2961, 0.9438, 0.1048]], "relaxed_in": "r²SCAN", "starting_structure": "a calculated one from the Materials Project"}, "values": {"sites": {"Sb1": {"isomer_shift_mm_per_s": -0.82, "quadrupole_coupling_mm_per_s": 13.15, "Vzz_1e21_V_per_m2": -30.0, "asymmetry": 0.91, "Vzz_axis": "at 54° to its shortest bond (to Cr)", "contact_hyperfine_field_T": null}, "Sb2": {"isomer_shift_mm_per_s": -0.93, "quadrupole_coupling_mm_per_s": 11.35, "Vzz_1e21_V_per_m2": -25.9, "asymmetry": 0.95, "Vzz_axis": "at 52° to its shortest bond (to Cr)", "contact_hyperfine_field_T": null}}, "mean_isomer_shift_mm_per_s": -0.87}, "ground_state": {"method": "r²SCAN", "program": "dft", "energy_above_hull_meV_per_atom": 159, "magnetic_order": "antiferromagnetic"}, "notes_on_the_results": {"notes": ["At Sb1 the calculation gives a contact hyperfine field of size 32.2 T.", "At Sb2 the calculation gives a contact hyperfine field of size 16.0 T.", "By Löwdin's projections, Sb1's valence shell holds 1.70 s and 3.46 p electrons, of which the p orbital along the axis of Vzz holds 1.37 electrons, and the two across it 1.05 each on average; Sb2's valence shell holds 1.70 s and 3.46 p electrons, of which the p orbital along the axis of Vzz holds 1.35 electrons, and the two across it 1.06 each on average. These counts move charge from anions to cations, so they compare only between sites with like neighbours, and to about 0.03 electron. In our tests such counts followed large changes of a gradient, but not always those of about 10%. In a few test crystals an s electron was worth about −19 mm/s of shift, and a p electron +1.", "The remaining notes are on the crystal's structure and ground state.", "The crystal's relaxation began in space group I4/mcm with 6 atoms in the primitive cell, and didn't keep that symmetry.", "Another structure of this formula, a measured one (COD 9012573) in space group Pnnm, lies 143 meV per atom below the crystal.", "The ground state's bands, in r²SCAN, touch or overlap only slightly, and that functional can close a real gap."]}, "run_times": {"this_property": ["r²SCAN single point with electric field gradients, 2 runs (12 atoms, spin-polarised): 60 s (350 k-points) and 3.9 min (672 k-points) on 16 vCPUs (Intel Xeon).", "r²SCAN single point (12 atoms, 288 k-points, spin-polarised): 7.5 min on 4 vCPUs (Intel Xeon).", "Together these used 1.8 vCPU-hours."]}}